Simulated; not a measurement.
{"formula": "EuYbSn", "space_group": "P6_3/mmc", "property": "Mössbauer parameters", "of": {"nucleus": "151Eu"}, "method": {"name": "r²SCAN", "program": "dft", "known_error": "In our tests its isomer shifts missed 26 measured ones by 1.3 mm/s on average, of a range of 14."}, "notes": ["The parameters are for atoms at rest. Velocities are for the γ ray of 21.54 keV. The coupling is eQVzz, for the ground level's tabulated quadrupole moment Q of +903 mb (Stone, IAEA, INDC(NDS)-0833, 2021).", "The isomer shift is against EuF₃, from the density at the nucleus by a straight line that is fitted to the measured shifts of 26 sites. It spreads the shifts of Eu(II) about half as widely again as they are measured. For Eu(III) it has held only in oxides and a fluoride. Beside Cl and Br, r²SCAN left that ion partly divalent, and its shift 4 mm/s too low. We haven't compared this nucleus's calculated couplings with measured ones.", "Spin–orbit coupling is left out, which can move the gradients at and beside Eu, Yb and Sn. In our tests it moved some heavy elements' by next to nothing, and Bi's in Bi₂Se₃ by over half.", "The gradients are those of the magnetic state, whose order, uneven filling of the orbitals or slight distortion can give a site a gradient or an asymmetry that the structure's symmetry forbids.", "In a metal, Eu that is really trivalent or of intermediate valence can come out too nearly divalent, with a shift that is several mm/s too low.", "The remaining notes are on the crystal's structure and ground state.", "r²SCAN puts Eu's filled 4f levels too high, which narrows the gap of a compound of divalent Eu or closes it, and its volume can be 5% too small. r²SCAN binds trivalent Yb too weakly, by about 0.6 eV for each Yb atom beyond its usual error, and divalent YbCl₂ by 0.4, in our tests against measurement. It also puts Yb's filled 4f levels too high, which narrows the gap of a compound of divalent Yb or closes it.", "r²SCAN can choose the wrong magnetic order in a metal."], "caution": "The crystal's structure or ground state is in some doubt; see the notes after the results.", "values": {"sites": {"Eu": {"isomer_shift_mm_per_s": -7.9, "quadrupole_coupling_mm_per_s": 0.59, "Vzz_1e21_V_per_m2": 0.47, "asymmetry": 0, "Vzz_axis": "along c (towards a neighbouring Eu)"}}}, "structure": {"cell": {"a": 5.427, "c": 7.092}, "sites": [["Eu", "2a", 0, 0, 0], ["Yb", "2c", "1/3", "2/3", 0.25], ["Sn", "2d", "1/3", "2/3", 0.75]], "relaxed_in": "r²SCAN", "starting_structure": "a calculated one from the Alexandria database"}, "ground_state": {"method": "r²SCAN", "program": "dft", "energy_above_hull_meV_per_atom": 0, "magnetic_order": "ferromagnetic"}, "notes_on_the_results": {"notes": ["No hyperfine field is given, since in our tests at Eu and Gd its contact part was 3 to 8 times the whole measured field.", "The remaining notes are on the crystal's structure and ground state.", "Spin–orbit coupling takes the ground state's density of states at the Fermi level from 0.98 to 2.96 per eV per atom. So large a change may come from a sharp peak, and is then unreliable."]}, "run_times": {"this_property": ["r²SCAN single point with electric field gradients, 2 runs (6 atoms, spin-polarised): 47 s (1,296 k-points) and 2.2 min (2,700 k-points) on 16 vCPUs (Intel Xeon)."]}}